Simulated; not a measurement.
{"formula": "W3MoSe8", "space_group": "P-6m2", "property": "Pockels effect", "method": {"name": "r²SCAN perturbation theory for χ⁽²⁾, the Raman tensors and the Born charges, and r²SCAN+rVV10 finite displacements for the vibrations at Γ, in a clamped cell at 0 K and at low optical frequency", "program": "The DFT code, with our own scripts for combining those by Veithen, Gonze and Ghosez's formula", "known_error": "In our tests on three crystals whose gaps in r²SCAN are under 1.5 eV, CdSe's r was 0.9 times the measured one, GaAs's 1.4 times, and CuCl's had the wrong sign."}, "notes": ["r is in Voigt's notation, with x along a and z along c. Symmetry gives the entries that aren't listed, and all change sign in the inverted crystal.", "Each largest value is over all polarisations of the light and directions of the field. The field's sense, which isn't given, is the one that makes r positive, and its parts' signs follow that.", "A field E changes the refractive index n by −n³rE/2.", "The values leave out spin–orbit coupling."], "caution": "The crystal's structure or ground state is in some doubt; see the notes after the results.", "values": {"largest_r_pm_per_V": 0.1, "largest_n3r_pm_per_V": 5.54, "largest_n3r_over_the_permittivity_along_the_field_pm_per_V": 0.37, "of_the_largest_r": {"light_polarised": "along a", "field": "at θ = 90° from z and φ = 90° from x", "electrons_part_pm_per_V": 0.11, "ions_part_pm_per_V": -0.01, "clamped_permittivity_along_the_field": 15.0, "vibrations_that_give_most": [{"frequency_cm-1": 248, "part_pm_per_V": 0.04, "kinetic_energy": "54% on Se and 46% on W"}, {"frequency_cm-1": 287, "part_pm_per_V": -0.03, "kinetic_energy": "62% on Mo and 38% on Se"}, {"frequency_cm-1": 248, "part_pm_per_V": -0.02, "kinetic_energy": "54% on Se and 46% on W"}]}, "of_the_largest_n3r_over_the_permittivity": {"light_polarised": "along a", "field": "at θ = 60° from z and φ = 90° from x", "refractive_index": 3.848, "r_pm_per_V": 0.08, "electrons_part_pm_per_V": 0.09, "ions_part_pm_per_V": -0.01, "clamped_permittivity_along_the_field": 12.9, "vibrations_that_give_most": [{"frequency_cm-1": 248, "part_pm_per_V": 0.04, "kinetic_energy": "54% on Se and 46% on W"}, {"frequency_cm-1": 287, "part_pm_per_V": -0.03, "kinetic_energy": "62% on Mo and 38% on Se"}]}, "r_pm_per_V": {"r22": -0.1}, "electrons_parts_pm_per_V": {"r22": -0.11}, "ions_parts_pm_per_V": {"r22": 0.01}, "refractive_indices_for_light_polarised": {"across c": 3.848, "along c": 2.536}}, "structure": {"cell": {"a": 3.301, "c": 26.27}, "sites": [["W", "1a", 0, 0, 0], ["W", "2h", "1/3", "2/3", 0.2502], ["Mo", "1b", 0, 0, 0.5], ["Se", "2g", 0, 0, 0.1868], ["Se", "2g", 0, 0, 0.3136], ["Se", "2h", "1/3", "2/3", 0.0634], ["Se", "2h", "1/3", "2/3", 0.4369]], "relaxed_in": "r²SCAN+rVV10", "starting_structure": "a calculated one from the Alexandria database"}, "ground_state": {"method": "r²SCAN+rVV10", "program": "dft", "energy_above_hull_meV_per_atom": 1, "magnetic_order": "none"}, "notes_on_the_results": {"notes": ["The electrons' response keeps r²SCAN's own gap, which is about 1.2 eV on its k-mesh, though a mesh can miss the band edges. The cell is clamped, as above its acoustic resonances, so the part that a piezoelectric strain adds is left out.", "The product n³r is largest for about the same light and field as r.", "The remaining notes are on the crystal's structure and ground state.", "The crystal's relaxation began in space group P3m1 with 12 atoms in the primitive cell, and ended within 0.03 Å of the higher symmetry of space group P-6m2.", "At its size, the gap in r²SCAN+rVV10 is typically 20 to 40% too narrow, by our tests, and can be under half the real one."]}, "run_times": {"this_property": ["r²SCAN DFPT Raman tensors and χ⁽²⁾ with their ground state (12 atoms, 49 k-points, 392-point k-mesh for the density and further k-points of its own for the field's response): 5.4 min on 16 vCPUs (AMD EPYC).", "r²SCAN+rVV10 finite-difference Γ-point phonons with their ground state (12 atoms, 200 k-points): 2.4 min on 16 vCPUs (AMD EPYC).", "r²SCAN DFPT permittivity and Born charges with their ground state (12 atoms, 200 k-points, further k-points of its own for the field's response): 64 s on 16 vCPUs (AMD EPYC).", "Together these used 2.4 vCPU-hours."]}}